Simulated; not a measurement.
{"formula": "NiPt8", "space_group": "I4/mmm", "property": "magnetic moments under pressure", "method": {"name": "r²SCAN, from cells of slightly less and more volume with the shape and atoms relaxed, at 0 K", "program": "dft", "known_error": "In our tests of r²SCAN on three strongly magnetic metals, the net moment's fall with pressure was within 12% of the measured one in two of them, but three times too small in YFe₂, and in 29 crystals whose d ln m/d ln V was 1 or more, another meta-GGA found no magnetic order in half, and typically differed by a factor of two in the rest."}, "notes": ["The values leave out spin–orbit coupling.", "The remaining notes are on the crystal's structure and ground state.", "Another structure of this formula, one from OQMD in space group I4/mmm too but with its atoms arranged differently, lies 29 meV per atom below the crystal.", "r²SCAN can give a metal moments that are too large, or that the real one lacks, and can choose the wrong order."], "caution": "Some of these results are doubtful; see the notes after them.", "values": {"log_moment_slope_with_log_volume": 1.42, "hydrostatic_bulk_modulus_GPa": 243}, "structure": {"cell": {"a": 10.021, "c": 2.707}, "sites": [["Ni", "2a", 0, 0, 0], ["Pt", "8h", 0.3407, 0.3407, 0], ["Pt", "8i", 0.3313, 0, 0]], "relaxed_in": "r²SCAN", "starting_structure": "a calculated one from the Alexandria database"}, "ground_state": {"method": "r²SCAN", "program": "dft", "energy_above_hull_meV_per_atom": 30, "magnetic_order": "antiferromagnetic"}, "notes_on_the_results": {"notes": ["With 2% less and more volume (steps of 0.02 in ln V), and the shape and atoms relaxed, in the same magnetic order, the pressure changes by +5.13 and −4.60 GPa, which is a bulk modulus of 243 GPa. Each 1% of volume changes a by 0.40% and c by 0.21%.", "The integral of the spin density's size, which is 0.25 μB per atom, changes by −2.91% when squeezed and by +2.77% when stretched, so d ln m/d ln V is 1.42.", "Its elastic constants didn't settle whether the structure is mechanically stable, and these results are for it with its symmetry kept.", "The remaining notes are on the crystal's structure and ground state.", "In its magnetic order, a distortion shifts atoms by up to 0.02 Å, which is averaged out in the structure that is given."]}, "run_times": {"this_property": ["r²SCAN relaxation in a fixed cell, 6 runs (18 atoms, 324 k-points, spin-polarised): from 33 s (1 step) to 68 s (3 steps) on 16 vCPUs (AMD EPYC), summing to 5.3 min."]}}